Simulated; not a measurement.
{"formula": "NH4PO2N2H4", "space_group": "P2_1/c", "property": "band gap under pressure", "method": {"name": "r²SCAN+rVV10, from cells of slightly less and more volume with the shape and atoms relaxed, at 0 K", "program": "dft", "known_error": "In our tests of r²SCAN on nine mostly stiff crystals without moments, the gap's dE/d ln V was on average 1.0 eV from the measured one and its dE/dP 7 meV per GPa, though a soft crystal's error per GPa can be many times that."}, "notes": ["Its molecules, chains or layers are only weakly bound to one another, so the modulus, and any slope per GPa, is rough.", "The remaining notes are on the crystal's structure and ground state.", "In a crystal of molecules, the gap in r²SCAN+rVV10 was typically 35 to 45% narrower than by G₀W₀ in our tests."], "structure": {"cell": {"a": 6.895, "b": 8.223, "c": 8.935, "beta": 112.26}, "sites": [["P", "4e", 0.2043, 0.1621, 0.4272], ["O", "4e", 0.0283, 0.7037, 0.1319], ["O", "4e", 0.3444, 0.1937, 0.9379], ["N", "4e", 0.2304, 0.0299, 0.2958], ["N", "4e", 0.2396, 0.6307, 0.4597], ["N", "4e", 0.2947, 0.0724, 0.6085], ["H", "4e", 0.1274, 0.5641, 0.7601], ["H", "4e", 0.1579, 0.6789, 0.5254], ["H", "4e", 0.1614, 0.6607, 0.3388], ["H", "4e", 0.2096, 0.5276, 0.1144], ["H", "4e", 0.2527, 0.5054, 0.469], ["H", "4e", 0.3088, 0.1472, 0.7033], ["H", "4e", 0.381, -0.0085, 0.3222], ["H", "4e", 0.3927, 0.6751, 0.5002]], "relaxed_in": "r²SCAN+rVV10", "starting_structure": "a calculated one from the Materials Project"}, "values": {"gap_slope_with_pressure_meV_per_GPa": 136, "gap_slope_with_log_volume_eV": -3.19, "least_direct_gap_slope_with_log_volume_eV": -3.19, "hydrostatic_bulk_modulus_GPa": 23.5}, "ground_state": {"method": "r²SCAN+rVV10", "program": "dft", "energy_above_hull_meV_per_atom": 0, "band_gap_eV": 5.11, "magnetic_order": "none"}, "notes_on_the_results": {"notes": ["With 2% less and more volume (steps of 0.02 in ln V), and the shape and atoms relaxed, the pressure changes by +0.48 and −0.47 GPa, which is a bulk modulus of 23.5 GPa. Each 1% of volume changes a by −0.16%, b by 0.45% and c by 0.54%, and the angles too.", "The r²SCAN+rVV10 gap changes by +65 meV when squeezed and by −63 meV when stretched, so dE/d ln V is −3.19 eV and dE/dP is 135.7 meV per GPa.", "The gap stays direct, so the least direct gap has nearly the same slope."]}, "run_times": {"this_property": ["r²SCAN+rVV10 relaxation in a fixed cell, 9 runs (56 atoms, 90 k-points): from 23 s (1 step) to 55 s (6 steps) on 16 vCPUs (Intel Xeon), summing to 6.2 min.", "r²SCAN+rVV10 single point with band energies, 3 runs (56 atoms, 24 k-points, bands at 38 k-points): 14 to 16 s each on 16 vCPUs (Intel Xeon), summing to 45 s.", "Together these used 1.8 vCPU-hours."]}}